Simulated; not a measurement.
{"formula": "C11H21NO4", "space_group": "P2_1", "property": "band gap under pressure", "method": {"name": "r²SCAN+rVV10, from cells of slightly less and more volume with the shape and atoms relaxed, at 0 K", "program": "dft", "known_error": "In our tests of r²SCAN on nine mostly stiff crystals without moments, the gap's dE/d ln V was on average 1.0 eV from the measured one and its dE/dP 7 meV per GPa, though a soft crystal's error per GPa can be many times that."}, "notes": ["Its molecules, chains or layers are only weakly bound to one another, so the modulus, and any slope per GPa, is rough.", "The remaining notes are on the crystal's structure and ground state.", "In a crystal of molecules, the gap in r²SCAN+rVV10 was typically 35 to 45% narrower than by G₀W₀ in our tests."], "values": {"gap_slope_with_pressure_meV_per_GPa": 183, "gap_slope_with_log_volume_eV": -2.33, "least_direct_gap_slope_with_log_volume_eV": -2.43, "hydrostatic_bulk_modulus_GPa": 12.7}, "structure": {"cell": {"a": 5.638, "b": 11.832, "c": 8.924, "beta": 106.82}, "sites": [["C", "2a", 0.0144, 0, 0.106], ["C", "2a", 0.0446, 0.6819, 0.0431], ["C", "2a", 0.0519, 0.0618, 0.9656], ["C", "2a", 0.1148, 0.5155, 0.3154], ["C", "2a", 0.3151, 0.3452, 0.672], ["C", "2a", 0.3221, 0.0574, 0.9686], ["C", "2a", 0.3254, 0.4537, 0.5822], ["C", "2a", 0.3626, 0.2335, 0.4445], ["C", "2a", 0.3633, 0.3416, 0.3523], ["C", "2a", 0.3775, 0.873, 0.6563], ["C", "2a", 0.4594, 0.2519, 0.6199], ["H", "2a", 0.0182, 0.7255, 0.1443], ["H", "2a", 0.0581, 0.2269, 0.0624], ["H", "2a", 0.092, 0.915, 0.114], ["H", "2a", 0.0797, 0.1519, 0.4894], ["H", "2a", 0.103, 0.0471, 0.2126], ["H", "2a", 0.1225, 0.3192, 0.653], ["H", "2a", 0.1827, 0.4936, 0.9048], ["H", "2a", 0.1519, 0.7638, 0.7076], ["H", "2a", 0.24, 0.6837, 0.0476], ["H", "2a", 0.2077, 0.519, 0.609], ["H", "2a", 0.2521, 0.3262, 0.2324], ["H", "2a", 0.2406, 0.8698, 0.5404], ["H", "2a", 0.3538, 0.1053, 0.8721], ["H", "2a", 0.3798, 0.9699, 0.9616], ["H", "2a", 0.3929, 0.3614, 0.7972], ["H", "2a", 0.344, 0.7739, 0.3506], ["H", "2a", 0.3843, 0.9604, 0.6979], ["H", "2a", 0.4342, 0.0952, 0.078], ["H", "2a", 0.4493, 0.1724, 0.6802], ["H", "2a", 0.482, 0.1733, 0.407], ["H", "2a", 0.5166, 0.4856, 0.6169], ["O", "2a", 0.0201, 0.5985, 0.359], ["O", "2a", 0.1022, 0.4943, 0.1664], ["O", "2a", 0.1141, 0.1908, 0.4009], ["O", "2a", 0.3102, 0.7993, 0.7618], ["N", "2a", 0.2457, 0.4345, 0.4129]], "relaxed_in": "r²SCAN+rVV10", "starting_structure": "a measured one from the Crystallography Open Database"}, "ground_state": {"method": "r²SCAN+rVV10", "program": "dft", "energy_above_hull_meV_per_atom": 119, "band_gap_eV": 5.53, "magnetic_order": "none"}, "notes_on_the_results": {"notes": ["With 2% less and more volume (steps of 0.02 in ln V), and the shape and atoms relaxed, the pressure changes by +0.28 and −0.23 GPa, which is a bulk modulus of 12.7 GPa. Each 1% of volume changes a by 0.31%, b by 0.32% and c by 0.34%, and the angles too.", "The r²SCAN+rVV10 gap changes by +46 meV when squeezed and by −47 meV when stretched, so dE/d ln V is −2.33 eV and dE/dP is 183.1 meV per GPa.", "The least direct gap changes by +48 meV when squeezed and by −49 meV when stretched, so its dE/d ln V is −2.43 eV and its dE/dP is 190.3 meV per GPa.", "The remaining notes are on the crystal's structure and ground state.", "Its volume ends 6% smaller than in the measured structure from which it began. The calculation leaves out thermal and zero-point expansion."]}, "run_times": {"this_property": ["r²SCAN+rVV10 relaxation in a fixed cell, 9 runs (74 atoms, 84 k-points): from 40 s (1 step) to 2.7 min (8 steps) on 16 vCPUs (Intel Xeon), summing to 17 min.", "r²SCAN+rVV10 single point with band energies, 3 runs (74 atoms, 24 k-points, bands at 30 k-points): 23 to 33 s each on 16 vCPUs (Intel Xeon), summing to 87 s.", "Together these used 5.0 vCPU-hours."]}}